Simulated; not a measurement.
{"material": "amorphous Al₆₂Hf₃₈ oxide", "family": "amorphous high-κ oxides", "design": {"base": "Al", "second": "Hf", "second_percent": 38, "third": null, "third_percent": 0, "fourth": null, "fourth_percent": 0, "nitrogen": 0}, "nominal_atomic_percent": {"Al": 23.05, "Hf": 14.13, "O": 62.83}, "method": "One cell of this glass, which learned potentials quenched from the melt and DFT then relaxed. One cell's values scatter about the glass's. Springs kept the hot anions from pairing. So fast a quench leaves more disorder than a real glass has, and the composition may really crystallise or unmix. VASP then calculated the cells in r²SCAN+rVV10 at one k-point, without spin. A cell counts as relaxed if no force is over 0.15 eV/Å. A learned potential proposes how the ions follow a strain or a field, and directions in which it slides are pinned. That can leave one cell's modulus a fifth too high. The moduli are Voigt's averages, an upper bound. Neighbours are counted within 1.32 times the cation's usual distance to its three nearest anions, and their means are over the cations. The mean bond length averages each kind of bond's median. The formation energy is from the elements' crystals and molecules, whose runs had their own cutoff and k-meshes, with no correction. The electrons' responses are plain r²SCAN's. The spectrum is of independent electrons on a finer mesh, with the empty bands raised by HSE06's shift. Tauc's line is fitted where α is 30,000 to 200,000 per cm, and no gap is given where it ends well below the cells' lowest transitions. The index is at 633 nm, from ε∞ in a finite field, with that spectrum's dispersion.", "check_against_measurements": {"summary": "Against measurements on dense films and bulk glasses of oxides and oxynitrides, this method's mean error, and its root-mean-square error in a change, were: density 1% low and 5% (45 cases); Young's modulus 18% low and 21% (29 cases); index 1% high and 3% (34 cases); dielectric constant κ 3% low and 37% (76 cases); Tauc gap 13% low and 23% (31 cases, and 1 with no value). Over amorphous materials of all sorts, they were 1% high and 2% for 50 bond lengths, and 1% high and 13% for 53 coordination numbers. No formation energy or thermal conductivity was compared.", "properties": {"density": {"bar": "met", "least_change_taken_as_resolved": "12%"}, "Young's modulus": {"bar": "missed, with an error in a change of 21% (23% among films), against a bar of 11% and 64% for predicting no change", "least_change_taken_as_resolved": "26%"}, "refractive index": {"bar": "missed, with an error in a change of 4.1% among films, against a bar of 3.5% and 19% for predicting no change", "least_change_taken_as_resolved": "7%"}, "dielectric constant κ": {"bar": "missed, with an error in a change of 37% (45% among films), against a bar of 15% and 90% for predicting no change", "least_change_taken_as_resolved": "57%"}, "Tauc gap": {"bar": "missed, with an error in a change of 23%, against a bar of 9% and 39% for predicting no change", "least_change_taken_as_resolved": "26%"}, "mean bond length": {"bar": "missed, with an error in a change of 2.7% among films, against a bar of 2% and 22% for predicting no change", "least_change_taken_as_resolved": "4%"}, "mean coordination number": {"bar": "missed, with an error in a change of 13% (15% among films), against a bar of 10% and 69% for predicting no change", "least_change_taken_as_resolved": "17%"}}}, "atoms_in_the_cell": {"Al": 24, "Hf": 14, "O": 64}, "density_g_per_cm3": 5.95, "youngs_modulus_gpa": 153.316, "mean_coordination": 5.184, "mean_bond_length_angstrom": 1.939, "formation_energy_ev_per_atom": -3.433, "static_dielectric_constant": 11.288, "refractive_index": 1.851, "tauc_gap_ev": 6.019, "bulk_modulus_gpa": 113.231, "shear_modulus_gpa": 60.155, "electronic_dielectric_constant": 3.355, "hse06_gap_between_levels_at_gamma_ev": 5.6, "failures": [], "structure_from_the_learned_potential": {"cubic_cell_side_angstrom": 10.54, "positions_angstrom": {"Al": [[0.296, 7.5, 3.443], [5.418, 9.855, 1.563], [7.527, 7.767, 0.2], [3.696, 1.056, 9.986], [8.787, 2.848, 3.135], [4.431, 8.276, 4.25], [6.928, 4.485, 6.524], [9.251, 3.135, 8.035], [10.529, 8.089, 7.486], [5.683, 5.563, 3.657], [3.851, 1.397, 6.832], [6.28, 5.554, 9.705], [3.29, 7.62, 7.068], [7.852, 6.806, 7.635], [0.488, 1.555, 0.582], [3.185, 2.5, 4.097], [9.948, 5.905, 9.808], [5.964, 2.684, 8.903], [9.647, 8.772, 1.11], [1.656, 8.044, 9.982], [0.719, 1.647, 3.418], [2.678, 3.618, 10.336], [8.168, 5.183, 1.858], [4.301, 4.33, 6.481]], "Hf": [[4.932, 8.408, 9.444], [0.699, 0.361, 8.333], [4.003, 6.226, 1.329], [7.821, 0.531, 9.496], [6.148, 0.876, 4.141], [5.671, 2.791, 1.413], [6.478, 9.549, 6.776], [0.729, 4.442, 1.925], [8.03, 7.719, 4.562], [9.11, 1.04, 5.658], [2.419, 9.584, 1.942], [1.52, 5.282, 7.843], [9.701, 4.798, 5.254], [1.627, 9.932, 5.309]], "O": [[2.636, 4.922, 0.99], [7.174, 6.001, 0.631], [1.467, 7.28, 7.013], [7.508, 3.474, 2.022], [10.223, 4.422, 8.69], [1.557, 8.761, 3.56], [3.015, 8.366, 8.79], [9.412, 4.606, 3.218], [5.047, 8.137, 7.395], [10.023, 2.655, 4.57], [7.927, 5.918, 5.872], [1.068, 6.224, 2.627], [4.332, 9.549, 2.981], [1.794, 3.193, 3.261], [6.185, 9.924, 8.818], [1.078, 3.164, 0.308], [5.635, 3.449, 7.291], [7.082, 5.282, 8.136], [0.019, 9.67, 6.584], [1.445, 0.756, 1.884], [1.949, 0.892, 9.781], [4.721, 6.385, 9.983], [8.225, 9.562, 0.381], [10.023, 2.152, 2.077], [9.888, 0.943, 9.886], [6.232, 1.487, 10.368], [5.944, 8.355, 0.878], [6.921, 7.469, 9.112], [5.143, 4.683, 2.208], [5.724, 3.93, 10.141], [8.016, 0.325, 7.412], [0.829, 4.606, 6.135], [0.449, 8.993, 8.942], [6.352, 0.634, 2.181], [9.63, 4.952, 0.785], [6.051, 8.282, 4.868], [4.382, 6.778, 3.339], [10.482, 0.266, 4.368], [2.383, 0.926, 4.28], [4.777, 2.278, 3.384], [7.81, 2.537, 8.845], [2.994, 7.904, 0.829], [7.662, 10.163, 4.917], [9.272, 7.346, 0.179], [5.15, 0.496, 5.929], [10.218, 1.797, 7.308], [2.739, 3.931, 8.642], [1.141, 6.375, 9.657], [8.021, 8.25, 6.619], [9.984, 6.929, 4.884], [7.649, 2.099, 4.356], [0.815, 8.941, 0.87], [2.349, 0.436, 6.987], [4.116, 10.165, 0.376], [9.333, 8.306, 2.826], [9.53, 6.784, 8.138], [3.779, 2.434, 0.53], [7.306, 6.224, 3.275], [3.485, 2.88, 5.824], [5.573, 4.834, 5.258], [8.477, 3.564, 6.454], [4.456, 1.567, 8.481], [3.473, 5.798, 6.947], [3.251, 8.596, 5.521]]}}, "structure_relaxed_by_dft": {"cubic_cell_side_angstrom": 10.519, "positions_angstrom": {"Al": [[0.313, 7.469, 3.441], [5.424, 9.84, 1.559], [7.511, 7.746, 0.199], [3.69, 1.052, 9.975], [8.77, 2.842, 3.13], [4.43, 8.266, 4.251], [6.903, 4.473, 6.509], [9.232, 3.124, 8.018], [10.461, 8.08, 7.438], [5.661, 5.553, 3.654], [3.848, 1.384, 6.823], [6.261, 5.54, 9.686], [3.274, 7.621, 7.053], [7.834, 6.784, 7.619], [0.499, 1.544, 0.566], [3.178, 2.498, 4.096], [9.928, 5.892, 9.79], [5.951, 2.673, 8.889], [9.627, 8.763, 1.108], [1.642, 8.038, 9.955], [0.724, 1.644, 3.408], [2.678, 3.616, 10.29], [8.149, 5.175, 1.857], [4.271, 4.318, 6.499]], "Hf": [[4.909, 8.386, 9.438], [0.695, 0.354, 8.312], [3.984, 6.217, 1.334], [7.794, 0.527, 9.475], [6.137, 0.864, 4.133], [5.659, 2.778, 1.418], [6.464, 9.52, 6.768], [0.734, 4.418, 1.9], [8.022, 7.712, 4.55], [9.099, 1.03, 5.647], [2.427, 9.572, 1.944], [1.509, 5.299, 7.82], [9.676, 4.781, 5.244], [1.622, 9.91, 5.3]], "O": [[2.626, 4.907, 0.972], [7.156, 5.986, 0.63], [1.446, 7.288, 6.983], [7.491, 3.467, 2.021], [10.207, 4.411, 8.669], [1.565, 8.734, 3.557], [2.996, 8.36, 8.764], [9.386, 4.603, 3.214], [5.034, 8.113, 7.387], [10.009, 2.651, 4.561], [7.902, 5.908, 5.861], [1.092, 6.209, 2.609], [4.35, 9.545, 2.993], [1.792, 3.191, 3.253], [6.176, 9.893, 8.81], [1.078, 3.156, 0.279], [5.62, 3.435, 7.281], [7.066, 5.261, 8.122], [10.516, 9.671, 6.555], [1.449, 0.761, 1.877], [1.945, 0.88, 9.767], [4.701, 6.366, 9.962], [8.197, 9.541, 0.387], [10.015, 2.164, 2.064], [9.866, 0.931, 9.864], [6.212, 1.475, 10.353], [5.927, 8.327, 0.885], [6.905, 7.448, 9.088], [5.118, 4.672, 2.207], [5.709, 3.919, 10.125], [7.989, 0.33, 7.388], [0.834, 4.602, 6.113], [0.427, 8.965, 8.907], [6.358, 0.641, 2.176], [9.609, 4.942, 0.78], [6.046, 8.249, 4.885], [4.369, 6.773, 3.34], [10.468, 0.27, 4.343], [2.39, 0.917, 4.264], [4.771, 2.266, 3.38], [7.794, 2.523, 8.826], [2.989, 7.903, 0.814], [7.652, 10.123, 4.893], [9.255, 7.336, 0.177], [5.148, 0.488, 5.926], [10.202, 1.795, 7.287], [2.754, 3.938, 8.594], [1.142, 6.362, 9.64], [8.044, 8.24, 6.62], [9.971, 6.913, 4.884], [7.636, 2.091, 4.347], [0.816, 8.943, 0.861], [2.347, 0.428, 6.976], [4.11, 10.147, 0.391], [9.322, 8.28, 2.823], [9.514, 6.751, 8.124], [3.766, 2.434, 0.533], [7.284, 6.214, 3.268], [3.472, 2.865, 5.826], [5.546, 4.823, 5.257], [8.452, 3.547, 6.439], [4.447, 1.557, 8.471], [3.46, 5.808, 6.928], [3.254, 8.595, 5.513]]}}, "run_times": ["melt and quench on the learned potential PET-MAD-S 1.6 (with VASP's single points, to correct its pressure), 2 runs (97 atoms): 5,755 to 5,774 s each on 4 vCPUs (Intel Xeon).", "r²SCAN+rVV10 relaxation in VASP, 6 runs (97 to 102 atoms): 198 to 741 s each on 16 vCPUs (AMD EPYC, Intel Xeon).", "r²SCAN response to a field in VASP, 4 runs (97 to 102 atoms): 584 to 1,551 s each on 16 vCPUs (AMD EPYC, Intel Xeon).", "r²SCAN+rVV10 force constants in VASP, 4 runs (97 to 102 atoms): 416 to 525 s each on 16 vCPUs (AMD EPYC, Intel Xeon).", "r²SCAN+rVV10 elastic constants in VASP, 6 runs (97 to 102 atoms): 603 to 1,373 s each on 16 vCPUs (AMD EPYC, Intel Xeon).", "HSE06 levels in VASP, 4 runs (97 to 102 atoms): 119 to 205 s each on 16 vCPUs (AMD EPYC).", "r²SCAN optical spectrum in VASP, 4 runs (97 to 102 atoms): 352 to 506 s each on 16 vCPUs (AMD EPYC, Intel Xeon).", "melt and quench on the learned potential PET-MAD-S 1.6, 4 runs (97 to 102 atoms): 4,999 to 9,044 s each on 4 vCPUs (AMD EPYC)."]}